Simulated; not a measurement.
{"film": "amorphous InGaZnO₄", "defect": "an oxygen vacancy", "method": "Plane-wave PAW DFT in VASP 6.6.1, with the potentials In_d, Ga_d_GW, Zn, O and H, at 450 eV, in a periodic amorphous cell of about 72 metal atoms, made self-consistent at the one k-point (¼, ¼, ¼). Each run begins with a rough one in PBEsol, which in a charged cell gives a BRMIX warning, as it starts from neutral atoms. Every run is a single point at a structure that r²SCAN relaxed in our DFT code, in a cell that a learned potential had quenched. A defect's structure is a minimum from a search about one site. It needn't be the lowest there, nor its charge the stable one. The cell has one defect for about 100 O, and a uniform background cancels any charge. Its O are matched to the perfect film's by the least movement, which also names any vacant site, and a distance from the defect is from the nearest of that site and its H. r²SCAN and LAK are meta-GGAs, and HSE06 is a screened hybrid. A hyperfine coupling, as ESR or ENDOR sees it, is between the cell's one unpaired electron and a nucleus, with the atoms at rest, scalar relativity and no spin–orbit coupling. It has an isotropic (Fermi contact) part and a dipolar one, and its principal values include both. The core's polarisation is included for O, and left out for the metals. The nuclear g-factors are 5.586 for ¹H, −0.758 for ¹⁷O, 1.231 for ¹¹⁵In, 1.344 for ⁶⁹Ga and 0.350 for ⁶⁷Zn, from PySCF's table. An atom's spin is that within its own sphere, so the atoms' spins add up to less than one, and H's small sphere holds only about 37% of a neutral H atom's. The spread is the share of the atoms over which the spin lies, by the participation ratio of their spins' sizes. The pattern's standard deviation is that in field of all the ESR lines together, resolved splittings included, from the couplings of all the cell's In, Ga and H, taken as those isotopes, over all directions, at a g of 2 and in a much greater field. It isn't one line's width, and where one nucleus gives most of it, ESR may see separate lines. In, Ga and Zn count as bonded to O within 2.65, 2.35 and 2.5 Å, and to H within 2.45, 2.2 and 2.25, and H to O within 1.3.", "film's_making": "The film is modelled by 8 cubic, periodic and stoichiometric cells of 168 atoms, with no surface and no hydrogen of their own. A learned potential cooled each from a melt, at 10 K/ps from 1,900 to 700 K, at no pressure. r²SCAN relaxed the cells to zero pressure, though a cube keeps a shear stress of about 1 GPa, and aged them: it put a vacancy (neutral, and +2) or a proton at each O, or a hydride beside each metal atom, relaxed, undid that and relaxed again, and kept any form that was over 0.04 eV lower with no O–O or metal–metal bond. A wider search can still find lower ones. A sputtered or ALD film isn't made so, and its structure may differ.", "known_errors": "Such a form is almost never the stable one, and many sites have none. Of about 2,100, 99% lay over the mean of the two neighbouring charges in HSE06, and a neutral H atom by 1.7 to 3.2 eV. In eight small radicals in r²SCAN, each element's largest principal values were on average within 3% of those of PySCF with all electrons. In another, whose spin lies in a p orbital of O, r²SCAN's isotropic part there was 50% too large, and HSE06's 4%. At a Zn with spin in its d shell, the core's term that is left out can exceed the isotropic coupling. In six defects' cells in r²SCAN, four k-points moved the largest isotropic coupling by at most 3%, though in three the gap closed, so a larger cell, which wasn't tried, might not hold the electron so. LAK's and HSE06's values are at r²SCAN's structure, and would differ at their own. No second code has repeated a film.", "lab_check": "Against the largest principal values at ten nuclei, of interstitial Zn in ZnSe, H in CaF₂, muonium in MgO and the radicals ZnH, GaO and InO, HSE06's median miss was 5%, with eight within 30%, which passes our bars of 15% and three quarters. r²SCAN's was 5%, and LAK's 6%. But the only Ga and In among them, in GaO and InO, were 46 and 68% too small in HSE06, 30 and 44% in r²SCAN, and 10 and 12% in LAK. We found no measured coupling of a vacancy, or in a film.", "series": "Hyperfine couplings: oxygen vacancies in amorphous InGaZnO₄", "cell": {"name": "cell 6, site 149", "atoms_with_no_defect": "In24 Ga24 Zn24 O96", "side_Å": 12.75, "film's_density_g/cm³": 5.84}, "charge": "+1", "metals_about_the_vacant_site_in_the_perfect_film": "In3Ga", "atoms_within_4_Å_of_the_defect_or_described_below,_by_their_numbers_in_this_cell,_xyz_in_Å": "the vacant site: 0.00 0.00 0.00; In 19: 1.13 -0.90 -1.47; In 18: -2.02 0.51 -0.59; In 4: -0.15 -0.25 2.31; Ga 27: 1.05 2.08 -0.12; O 152: 0.61 1.68 1.70; O 112: 1.45 1.17 -1.68; O 145: -1.99 0.68 1.64; O 99: -0.79 2.51 -0.45; O 144: 1.31 -2.62 -0.34; O 78: 1.83 -1.10 2.24; O 97: -0.53 -2.32 2.02; O 72: -0.23 -1.34 -3.00; Ga 33: 1.27 -2.67 1.49; O 141: -3.11 -1.26 -0.11; Zn 50: -2.12 -2.49 0.99; In 9: -1.24 2.80 1.75; O 80: -2.15 0.80 -2.71; O 158: 3.51 0.71 0.74; Zn 51: -1.00 2.62 -2.74; O 98: 3.25 -1.23 -1.85; Ga 45: 2.20 1.89 -3.33", "about_this_form": ["In r²SCAN this form's highest filled level lies over the conduction edge or within 0.6 eV of it, so in a larger cell the band may take its electrons."], "electrons": "one more than O²⁻, OH⁻, H⁻ and H₂ need", "spin's_spread": {"r²SCAN": 0.088, "LAK": 0.082, "HSE06": 0.072}, "atom_with_the_most_spin_in_its_sphere": {"r²SCAN": "In 18", "LAK": "In 18", "HSE06": "In 18"}, "nuclei,_which_are_any_H_and_the_atoms_with_the_most_spin_or_contact_density": [{"nucleus": "¹¹⁵In of atom 18", "neighbours": "O at 2.10, 2.12, 2.15, 2.23 and 2.36 Å; nearest metal Ga at 3.05 Å", "from_the_defect_Å": 2.17, "in_the_perfect_film": "O at 2.10, 2.13, 2.14, 2.16, 2.22 and 2.43 Å; nearest metal Ga at 3.05 Å", "moved_from_there_Å": 0.08, "spin_in_s,_p_and_d": {"r²SCAN": "0.060 0.039 0.007", "LAK": "0.061 0.043 0.007", "HSE06": "0.069 0.040 0.008"}, "isotropic_coupling_MHz": {"r²SCAN": 1810, "LAK": 1717, "HSE06": 1926}, "principal_values_MHz": {"r²SCAN": [1764, 1766, 1900], "LAK": [1665, 1668, 1818], "HSE06": [1875, 1878, 2024]}}, {"nucleus": "¹¹⁵In of atom 19", "neighbours": "O at 2.06, 2.09, 2.11 and 2.17 Å; nearest metal Zn at 2.98 Å", "from_the_defect_Å": 2.07, "in_the_perfect_film": "O at 2.10, 2.10, 2.11, 2.16 and 2.17 Å; nearest metal Zn at 2.98 Å", "moved_from_there_Å": 0.05, "spin_in_s,_p_and_d": {"r²SCAN": "0.029 0.024 0.009", "LAK": "0.028 0.026 0.009", "HSE06": "0.032 0.025 0.010"}, "isotropic_coupling_MHz": {"r²SCAN": 879, "LAK": 805, "HSE06": 896}, "principal_values_MHz": {"r²SCAN": [845, 849, 943], "LAK": [767, 770, 877], "HSE06": [859, 862, 965]}}, {"nucleus": "¹⁷O of atom 144", "neighbours_(and_how_many_O_each_metal_has)": "Ga at 1.82 Å (4 O), Zn at 2.01 Å (4 O), In at 2.06 Å (4 O)", "from_the_defect_Å": 2.95, "in_the_perfect_film": "Ga at 1.82 Å (4 O), Zn at 1.98 Å (4 O), In at 2.10 Å (5 O)", "moved_from_there_Å": 0.1, "spin_in_s,_p_and_d": {"r²SCAN": "0.004 0.040 0.000", "LAK": "0.004 0.045 0.000", "HSE06": "0.004 0.039 0.000"}, "isotropic_coupling_MHz": {"r²SCAN": -34.0, "LAK": -35.7, "HSE06": -34.1}, "principal_values_MHz": {"r²SCAN": [-25.9, -26.1, -49.9], "LAK": [-27.2, -27.6, -52.2], "HSE06": [-26.0, -26.1, -50.0]}}, {"nucleus": "¹⁷O of atom 112", "neighbours_(and_how_many_O_each_metal_has)": "Ga at 1.85 Å (4 O), Ga at 1.95 Å (5 O), In at 2.11 Å (4 O)", "from_the_defect_Å": 2.51, "in_the_perfect_film": "Ga at 1.86 Å (5 O), Ga at 1.89 Å (5 O), In at 2.16 Å (5 O)", "moved_from_there_Å": 0.13, "spin_in_s,_p_and_d": {"r²SCAN": "0.007 0.031 0.000", "LAK": "0.007 0.034 0.000", "HSE06": "0.008 0.029 0.000"}, "isotropic_coupling_MHz": {"r²SCAN": -63.3, "LAK": -63.5, "HSE06": -67.1}, "principal_values_MHz": {"r²SCAN": [-57.1, -57.1, -75.7], "LAK": [-57.1, -57.3, -76.1], "HSE06": [-60.6, -60.7, -79.9]}}, {"nucleus": "¹¹⁵In of atom 4", "neighbours": "O at 2.03, 2.13, 2.15, 2.15 and 2.17 Å; nearest metal Ga at 2.93 Å", "from_the_defect_Å": 2.33, "in_the_perfect_film": "O at 2.07, 2.18, 2.18, 2.19, 2.19 and 2.22 Å; nearest metal Ga at 2.93 Å", "moved_from_there_Å": 0.15, "spin_in_s,_p_and_d": {"r²SCAN": "0.008 0.004 0.002", "LAK": "0.007 0.003 0.003", "HSE06": "0.009 0.005 0.002"}, "isotropic_coupling_MHz": {"r²SCAN": 255, "LAK": 200, "HSE06": 256}, "principal_values_MHz": {"r²SCAN": [247, 248, 268], "LAK": [192, 193, 214], "HSE06": [247, 248, 272]}}, {"nucleus": "⁶⁹Ga of atom 45", "neighbours": "O at 1.88, 1.91, 1.95, 1.99 and 2.17 Å; nearest metal Zn at 3.07 Å", "from_the_defect_Å": 4.42, "in_the_perfect_film": "O at 1.86, 1.88, 1.92, 2.00 and 2.24 Å; nearest metal Zn at 3.06 Å", "moved_from_there_Å": 0.04, "spin_in_s,_p_and_d": {"r²SCAN": "0.005 0.004 0.001", "LAK": "0.005 0.004 0.001", "HSE06": "0.005 0.004 0.001"}, "isotropic_coupling_MHz": {"r²SCAN": 97, "LAK": 88, "HSE06": 90}, "principal_values_MHz": {"r²SCAN": [94, 94, 102], "LAK": [85, 86, 94], "HSE06": [87, 87, 95]}}], "ESR_pattern's_standard_deviation_mT": {"whole": {"r²SCAN": 208.8, "LAK": 196.2, "HSE06": 220.0}, "without_the_nucleus_that_adds_most": {"r²SCAN": 95.2, "LAK": 85.9, "HSE06": 96.5}}, "run_times": ["r²SCAN single point with spin, and hyperfine couplings, in VASP (167 atoms): 2,704 s on 16 vCPUs (AMD EPYC).", "LAK single point with spin, and hyperfine couplings, in VASP (167 atoms): 3,553 s on 16 vCPUs (AMD EPYC).", "HSE06 single point with spin, and hyperfine couplings, in VASP (167 atoms): 3,762 s on 32 vCPUs (AMD EPYC)."]}